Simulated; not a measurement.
{"formula": "Ce3CI5", "space_group": "P-1", "property": "magnetic ordering temperature, exchange couplings and magnons", "method": {"name": "r²SCAN+U (U = 1 eV on Ce) fit to collinear orders' energies, with a classical Monte Carlo", "program": "The DFT code and UppASD 6.0.2", "known_error": "Our tests had too few crystals with such spins to give its error."}, "notes": ["These values belong to the calculated collinear order, which may well not be the real one, and another order would have others.", "The couplings are from the energies of collinear orders, with the relaxed crystal held. 24 runs were made, in cells of up to 36 atoms. The k-meshes have 18 to 36 points.", "The Curie–Weiss temperature is much rougher than an ordering temperature, and can have the wrong sign where couplings compete.", "With the same couplings, quantum spins S would have mean-field and Curie–Weiss temperatures (S + 1)/S times as large as these classical ones.", "With a U the couplings and magnons may still be too strong. Classical spins order too low, which can hide that in the temperature.", "An element's sites are numbered as they come in the structure.", "The remaining notes are on the crystal's structure and ground state.", "In our tests on UO₂, CeO₂ and CeF₃, the gap in r²SCAN+U was about 1 to 3 eV too narrow (against the measured gaps in Chen and Kaltsoyannis, J. Phys. Chem. C 126, 11426, 2022; Lukens et al., Chemical Science, 2023; and Itoh et al., Journal of Luminescence, 2009).", "r²SCAN+U can choose the wrong magnetic order, or give one to a crystal that really has none."], "caution": "Some of these results are doubtful; see the notes after them.", "structure": {"cell": {"a": 8.004, "b": 9.737, "c": 9.811, "alpha": 107.45, "beta": 97, "gamma": 104.77}, "sites": [["Ce", "2i", 0.0301, 0.2313, 0.424], ["Ce", "2i", 0.1071, 0.5423, 0.2756], ["Ce", "2i", 0.3758, 0.6364, 0.6833], ["C", "2i", 0.0874, 0.5305, 0.5416], ["I", "2i", 0.0891, 0.8744, 0.3164], ["I", "2i", 0.19, 0.2314, 0.1414], ["I", "2i", 0.2575, 0.587, 0.9667], ["I", "2i", 0.3487, 0.9628, 0.7774], ["I", "2i", 0.4558, 0.3075, 0.5925]], "relaxed_in": "r²SCAN+U (U = 1 eV on Ce)", "starting_structure": "a calculated one from the Materials Project"}, "values": {"neel_temperature_K": null}, "ground_state": {"method": "r²SCAN+U", "program": "dft", "energy_above_hull_meV_per_atom": 0, "magnetic_order": "antiferromagnetic", "kind_of_order_is_decided_in_this_method": false}, "notes_on_the_results": {"notes": ["Because of the f moments of Ce, none of the figures below is given as a value.", "They are fitted to E = −Σ J e·e over pairs of unit vectors, so a positive J favours parallel spins. There are 16 couplings, out to 6.7 Å, which take in those of longer bonds. Of the couplings, 5 are too small to tell from none, and taken as none. The fit has no separate term for one bond within that reach, at 6.09 Å, so its coupling is either missing or taken in by others. The fit misses the energies by 0.19 meV per spin, where those energies span 11 meV per spin. So large a misfit could hide weak couplings that matter, so the results are rough. The spins are Ce1 1.0, Ce2 1.0 and Ce3 1.0 μB, by the orders' net moments. Spin–orbit coupling is left out, and the functional describes the f moments of Ce badly, so what follows may be far from the truth.", "The chief couplings in meV, each with the first atom's number of such neighbours and how their spins lie: Ce1–Ce2 +2.6 (1 at 3.59 Å, parallel), −1.9 (1 at 3.68 Å, opposed), −0.6 (1 at 6.63 Å, opposed); Ce1–Ce3 −0.7 (1 at 3.93 Å, opposed), −0.9 (1 at 4.05 Å, parallel), −0.41 (1 at 4.93 Å, opposed); Ce2–Ce3 −0.8 (1 at 3.94 Å, parallel), −0.9 (1 at 4.02 Å, opposed), −0.40 (1 at 4.90 Å, parallel); Ce2–Ce2 −10.9 (1 at 5.13 Å, opposed); Ce1–Ce1 −11.8 (1 at 5.16 Å, opposed).", "All of one atom's couplings add up to: Ce1 +17.1, Ce2 +15.7, Ce3 −0.05 meV. In such a sum each counts as positive where it favours this order. In the model, parallel spins lie 11 meV per spin above this order, with the structure held.", "Cooled in UppASD, the model ends in a spiral or canted state, 0.07 meV per spin below this order. That gain is 1.3% of the cooled state's energy. In that state the Ce2–Ce3 pairs at 4.02 Å that are opposed in this order have a mean cosine of +0.17, and the Ce1–Ce3 pairs at 4.05 Å that are parallel in this order have a mean cosine of −0.32. The gain is under twice what the fit misses its own energies by, so it doesn't show which state is really lower.", "In a classical Monte Carlo (UppASD) the cooled state orders at 1.7 K, against 64 K in mean field. That state isn't the collinear order that was calculated. In one direction its order has next to no stiffness, since its layers or chains are hardly coupled or since couplings cancel, and a lone layer or chain of such spins never quite orders. So the Monte Carlo's figure is only an estimate: the temperature at which the order spreads across the finite sample that was simulated, or across one of its layers. Whether and where the real crystal orders would depend on its anisotropy and on quantum fluctuations, which are left out. The Curie–Weiss temperature is −40 K for these classical spins.", "The remaining notes are on the crystal's structure and ground state.", "One compound that might be among its lowest competing phases, Ce₁₀C₄I₁₅ (structure by analogy, space group P-1, with 29 atoms in its primitive cell), went uncalculated, so the energy above the hull may be too low.", "The magnetic order is undecided, since the lowest states are too close to rank with confidence.", "The gap depends on the order: in r²SCAN+U and on the same k-points, another state, with a net moment of 1.0 μB per formula unit, has a gap that is 0.08 eV narrower."]}, "run_times": {"this_property": ["r²SCAN+U single point, 24 runs (spin-polarised): from 4.4 min to 32 min (both of those: 18 atoms, 36 k-points) on 16 vCPUs, summing to 3.9 h.", "r²SCAN+U single point, with its SCF unconverged (18 atoms, 36 k-points, spin-polarised): 5.7 min on 16 vCPUs (AMD EPYC).", "UppASD, classical Heisenberg Monte Carlo temperature scan with the model's ground state (6 spins and 20 couplings per cell, supercells of some thousands of spins): 58 s on 16 vCPUs (Intel Xeon).", "Together these used 64 vCPU-hours."]}}